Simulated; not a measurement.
{"formula": "V8C2N", "space_group": "C2/m", "property": "plasma frequency and Fermi velocity", "method": {"name": "r²SCAN", "program": "The DFT code and BoltzTraP2 26.3.1", "known_error": "In our tests on 28 metals, its plasma frequencies missed the measured ones by 13% in the median and were mostly too high, most of all in the magnets Fe and FeSn, at 1.7 and 2.6 times the measured."}, "notes": ["BoltzTraP2 interpolated the bands from 447 irreducible k-points. The sums over the Fermi surface are at 300 K, without spin–orbit coupling. The plasma frequency is Drude's, unscreened. All electrons are taken to have one mean free path λ, which isn't calculated. Correlations that make electrons heavier are left out."], "structure": {"cell": {"a": 8.829, "b": 6.693, "c": 4.228, "beta": 92.52}, "sites": [["V", "4i", 0.1595, 0, 0.7127], ["V", "4i", 0.3883, 0, 0.2421], ["V", "8j", 0.1181, 0.2077, 0.2405], ["C", "4i", 0.3842, 0, 0.74], ["N", "2a", 0, 0, 0]], "relaxed_in": "r²SCAN", "starting_structure": "a calculated one from the Alexandria database"}, "values": {"plasma_frequency_eV": 3.05, "rms_fermi_velocity_1e5_m_per_s": 2.64, "resistivity_times_mean_free_path_1e-16_ohm_m2": 14.7, "lowest_plasma_frequency_eV": 2.77, "highest_plasma_frequency_eV": 3.3, "resistivity_times_mean_free_path_along_best_axis_1e-16_ohm_m2": 12.5, "resistivity_times_mean_free_path_along_worst_axis_1e-16_ohm_m2": 17.5}, "ground_state": {"method": "r²SCAN", "program": "dft", "energy_above_hull_meV_per_atom": 66, "magnetic_order": "none"}, "notes_on_the_results": {"notes": ["The plasma frequency is 3.30 eV at 2° from c, 3.07 along b and 2.77 at 2° from the normal to the bc plane, with a root mean square of 3.05. On their own k-mesh, these sums have 0.58 states per eV and atom at the Fermi level.", "The resistivity times λ is 12.5 × 10⁻¹⁶ Ω m² at 2° from c, 14.8 along b and 17.5 at 2° from the normal to the bc plane, with a harmonic mean of 14.7."]}, "run_times": {"this_property": ["r²SCAN single point with band energies, 3 runs (11 atoms, 360 k-points): from 11 s (bands at 172 k-points) to 13 s (bands at 320 k-points) on 16 vCPUs (AMD EPYC), summing to 36 s.", "BoltzTraP2, band interpolation and Boltzmann transport, 2 runs (11 atoms): 3 s (6 bands, 172 irreducible k-points) and 3 s (7 bands, 447 irreducible k-points) on 4 vCPUs (Intel Xeon).", "Together these used 10 vCPU-minutes."]}}